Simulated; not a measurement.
{"formula": "NaNbO2F2", "space_group": "P2_1/c", "property": "orbital make-up of the electronic states", "method": {"name": "r²SCAN, with Löwdin's projections of the states", "program": "our DFT code", "known_error": "In our tests on 61 crystals, our DFT code and VASP agreed within 0.05 eV on a centre and 1 point on a share nine times in ten, but another choice of orbitals often changes a share by 10 to 60% of itself, and typically moves a centre by 0.1 eV, or by 0.3 for an early metal's d and 0.7 for a metal's p."}, "notes": ["Our DFT code projects the states on free atoms' orbitals, made orthogonal by Löwdin's method, and our own script averages over energy, so counts and shares are approximate.", "A shell's centre is the mean energy of the middle 80% of its filled states, over all its element's atoms, and its marks are the means around their 10% and 90% points. Its count includes its share of the bonds, so a formally empty shell has one too.", "What a shell has below the lowest energy that is counted, as in the 2s bands of N, O and F, is left out, so its count can be short.", "Energies are from the valence-band top, and states are counted down to −12 eV. A shell may have gaps between its marks, so its centre is a mean and needn't be a level. Weight in a distant band can pull a mark far out, and the centre too.", "The shares of the highest filled and the lowest empty state are means over any states that are degenerate with them. Those within 0.3 eV can differ, since a flatter band nearby can outweigh that state.", "The rest of the states lies in shells that aren't named, such as most elements' outer s, or in no orbital, as between the atoms. Most metals' empty p shells aren't projected on, so their neighbours' counts and shares take in part of that weight.", "The remaining notes are on the crystal's structure and ground state.", "In a wide-gap oxide of Ti, V, Nb, Ta, Mo or W, the gap in r²SCAN is typically 0 to 15% below the measured edge of absorption, by our tests."], "structure": {"cell": {"a": 7.939, "b": 5.383, "c": 7.599, "beta": 101.64}, "sites": [["Na", "4e", 0.1444, 0.2239, 0.3748], ["Nb", "4e", 0.3447, 0.7309, 0.1789], ["O", "4e", 0.3224, 0.648, 0.9435], ["O", "4e", 0.4549, 0.0671, 0.7906], ["F", "4e", 0.1198, 0.5576, 0.1886], ["F", "4e", 0.1903, 0.0267, 0.1176]], "relaxed_in": "r²SCAN", "starting_structure": "a calculated one from the Materials Project"}, "values": {"filled_shells": {"Nb 4d": {"electrons_per_atom": 2.4, "centre_eV": -3.35, "lower_mark_eV": -4.6, "upper_mark_eV": -1.2}, "O 2p": {"electrons_per_atom": 4.8, "centre_eV": -1.72, "lower_mark_eV": -4.1, "upper_mark_eV": -0.3}, "F 2p": {"electrons_per_atom": 5.6, "centre_eV": -2.72, "lower_mark_eV": -4.1, "upper_mark_eV": -1.5}}, "shares_within_0.3_eV_of_the_valence_band_top_percent": {"O 2p": 92, "F 2p": 5, "Nb 4d": 1, "the rest": 1}, "shares_within_0.3_eV_of_the_conduction_band_bottom_percent": {"Nb 4d": 84, "F 2p": 8, "O 2p": 5, "the rest": 3}, "shares_of_the_highest_filled_state_percent": {"O 2p": 93, "F 2p": 5, "Nb 4d": 1, "the rest": 1}, "shares_of_the_lowest_empty_state_percent": {"Nb 4d": 85, "F 2p": 9, "O 2p": 2, "the rest": 4}}, "ground_state": {"method": "r²SCAN", "program": "our DFT code", "energy_above_hull_meV_per_atom": 0, "magnetic_order": "none"}, "run_times": {"this_property": ["Our DFT code, r²SCAN single point with density of states (24 atoms, 80 k-points, 616-point k-mesh for the density of states): 78 s on 16 vCPUs (Intel Xeon)."]}}